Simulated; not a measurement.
{"formula": "Nb3Mn8Ru", "space_group": "P3m1", "property": "altermagnetism and spin splitting", "method": {"name": "r²SCAN", "program": "dft", "known_error": "Its classing of a given order agreed with a second analysis for all 137 antiferromagnets in our tests, so it is as sure as the calculated order and structure."}, "notes": ["The remaining notes are on the crystal's structure and ground state.", "r²SCAN can give a metal moments that are too large, or that the real one lacks, and can choose the wrong order.", "r²SCAN's large moments on Mn made several metals' volumes over 5% too large in our tests."], "caution": "The crystal's structure or ground state is in some doubt; see the notes after the results.", "values": {"is_altermagnet": false, "largest_spin_moment_within_a_sphere_μB": 3.05}, "structure": {"cell": {"a": 4.994, "c": 7.948}, "sites": [["Nb", "1a", 0, 0, 0], ["Nb", "1a", 0, 0, 0.3614], ["Nb", "1b", "1/3", "2/3", 0.513], ["Mn", "1c", "2/3", "1/3", 0.4348], ["Mn", "1c", "2/3", "1/3", 0.9349], ["Mn", "3d", 0.4939, 0.5061, 0.1831], ["Mn", "3d", 0.8392, 0.1608, 0.688], ["Ru", "1b", "1/3", "2/3", 0.8686]], "relaxed_in": "r²SCAN", "starting_structure": "a calculated one from the Open Quantum Materials Database"}, "ground_state": {"method": "r²SCAN", "program": "dft", "energy_above_hull_meV_per_atom": 49, "magnetic_order": "antiferromagnetic"}, "notes_on_the_results": {"notes": ["In the calculated order, spins are opposed in 2/3 of the Mn3–Mn3 pairs at 2.41 Å and in 2/3 of the Mn4–Mn4 pairs at 2.41 Å. An element's sites are numbered as they come in the structure. The real crystal's pattern can be another.", "It isn't an altermagnet, since a translation takes one spin's atoms to the other's, which makes the two spins' bands the same at every k-point. None of the orders that were searched is one.", "The remaining notes are on the crystal's structure and ground state.", "A non-collinear magnetic order, of which none was calculated, is likely to be lower.", "In its magnetic order, a distortion strains the crystal by up to 1.1% and shifts atoms by up to 0.08 Å, which is averaged out in the structure that is given."]}}